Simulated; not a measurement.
{"fragment": "Al(N(CH3)2)3", "formula": "AlC6H18N3", "covered_by": "F*, 18 in the cell, or 11.2 a nm²", "face": "RuAl(100)", "about": "Part of a network of reactions for the thermal atomic layer deposition of RuAl on itself. The slab was cut from the crystal at rev-vdW-DF2's lattice (a = 2.993 Å), and is 8.8 Å thick, with its lowest 57% of atoms held and Al outermost. In rev-vdW-DF2 it had the lowest surface energy of 8 endings of 5 low-index faces that aren't polar, each in its smallest cell, at chemical potentials midway between those of the film's equilibria with its two neighbouring solids. In rev-vdW-DF2's tests of this slab with Cl, CO and an adatom, a finer k-mesh than the energies' moved an energy of adsorption by up to 0.02 eV (0.9%), a wider cell (where the site was the same) by 0.02 eV (0.9%), and more held layers by 0.02 eV (1.2%), where the percentages are of those energies' mean size.", "method": "Plane-wave PAW DFT in our DFT code. rev-vdW-DF2 made the structures and vibrations, from starts that learned potentials proposed, and r²SCAN+rVV10, optB88-vdW and RPBE are single points on those structures. optB88-vdW is close kin to rev-vdW-DF2, so their agreement shows little. RPBE has no dispersion, so it binds large fragments too weakly, to the slab and to each other. A star marks what is adsorbed. Energies are electronic, with no zero-point energy unless they say so. PET-MAD ran with D3 dispersion. The slab is Al72Ru54, with its lowest 72 atoms held, in a cell of 1.61 nm² by 27.5 Å, with a dipole correction. Its k-mesh is 2×2 shifted for structures and 3×3 for energies, which are extrapolated from a Gaussian smearing of 0.2 eV. Each energy had a search for lower electronic states. rev-vdW-DF2's also tested for a magnet, and the other methods have spin only where it found one. In a bond or a structure the slab's atoms are marked (s) and the layer's (l), and z is from the slab's highest atom under the layer alone. Atoms count as bonded within 1.22 times the sum of their covalent radii plus 0.1 Å, and hollows of different stacking aren't told apart. Wavenumbers are with the slab held still, so by the reduced mass the stretch of a bond to one of its atoms is too low, by up to about half where that atom is much the lighter. The layer is held still too, so the stretch of a heavy atom's bond to one of its light atoms can be several times too low. The layer's copies are spectators, and whatever the equation names is added to them. Every structure has that same count, which stay whole on the slab but are arranged anew, and its energy is taken against the layer alone, as its own search arranged it, which needn't be the lowest way. What is added can squeeze the spectators into the rest of a small cell, which can cost more than on a wide face at this coverage. Only a metal atom that is added, bare or in a complex, may bond to spectators, and not if one of its ligands is their like. Any other bond to one counts as another species, and so as another step. Whether such a layer would form, or last at a process's temperature, isn't tested here.", "the_layer_alone_in_rev-vdW-DF2": {"copies_by_their_bonds": {"F to 2 Al": 13, "F to 1 Al": 5}, "it_rebuilds_the_face": "It moves atoms of the slab by up to about 1.0 Å."}, "known_errors": ["Against 9 binding energies of H, O and small molecules on Ru, Rh and Ir, derived from measurements, the mean absolute error was 0.33 eV (29% of the mean size) in rev-vdW-DF2, 0.49 (43%) in r²SCAN+rVV10, 0.33 (29%) in optB88-vdW and 0.29 (25%) in RPBE. In rev-vdW-DF2, all of them were too strong. RPBE's error is mostly that of NH₃ and two alkanes, which it binds too weakly or not at all. In rev-vdW-DF2, 7 differences between them of over 0.2 eV (0.61 on average) were 25% off, and 100% had the right sign. So rev-vdW-DF2 missed our pass mark (0.2 eV and 25%, with differences under 50% off and 85% right in sign). Trends between faces are barely tested. No measured case had a halogen, a precursor or a large ligand, or was on Mo or a compound.", "In all 26 whole reactions that were checked against tabulated enthalpies (of metal halides, carbonyls and RuO₄), all four methods put the way from the gaseous precursor to the film too far uphill, by a mean 1.6 to 1.9 eV a molecule (47% to 57% of the mean size). Their spread doesn't show this error, and how it's shared among the steps is unknown.", "That check is of clean faces. Among spectators only two values were checked, water's binding among O on Ru and CO's barrier to burning among O on Rh (with 0.44 of a layer, against the measured 0.5), and the mean absolute error was 0.18 eV (20% of the mean size) in rev-vdW-DF2, 0.33 (37%) in r²SCAN+rVV10, 0.18 (21%) in optB88-vdW and 0.27 (30%) in RPBE. These are too few for a pass.", "A lower arrangement may exist. A fragment that is no step's reactant has seldom had such a start.", "Of 161 random states and tops on covered faces, a search twice as long from another seed found one lower by over 0.1 eV for 29 (18%), by 1.12 eV at most, and only a higher one for 25. It found one for 1 of the 2 that had none.", "In 14 random cases with no spin in the narrower cells, VASP's r²SCAN+rVV10 gave the saddles' heights over their two ends within 0.008 eV of this program's on average (1.0% of their mean size), and 0.04 eV at worst."], "search": "The learned potential PET-MAD relaxed 112 starts, and then 192 changes to the lowest. The starts brought the free molecule down onto the layer or into a hole in it, or took its poses from the clean face, so a lower form may lie behind a barrier. Another learned potential relaxed the lowest again. DFT relaxed 3 of the proposed structures.", "reaction": "Al(N(CH3)2)3(g) → Al(N(CH3)2)3*", "its_energy_eV": {"covered": {"rev-vdW-DF2": -3.35, "r²SCAN+rVV10": -3.62, "optB88-vdW": -3.46, "RPBE": -0.62, "range": "3.00 eV, 109% of their mean size (0.27 eV without RPBE)", "signs": "agree"}, "clean": {"rev-vdW-DF2": -2.96, "r²SCAN+rVV10": -3.12, "optB88-vdW": -3.05, "RPBE": -1.15}}, "rise_from_the_clean_face_eV": {"rev-vdW-DF2": -0.39, "r²SCAN+rVV10": -0.5, "optB88-vdW": -0.4, "RPBE": 0.53, "range": "1.03 eV, 226% of their mean size (0.11 eV without RPBE)", "signs": "differ, but only by RPBE's"}, "in_rev-vdW-DF2": {"bonded": "Al to 1 Al; N to 1 Al (×2); Al to a spectator's F (×2)", "bonded_on_the_clean_face": "Al to 4 Al and 1 Ru; N to 1 Al (×2)", "bonds_to_the_slab_Å": {"Al1–Al(s)": [3.17], "N6–Al(s)": [2.01], "N15–Al(s)": [2.01]}, "own_bonds_Å": {"Al1–N6": 1.99, "C2–N6": 1.5, "N6–C7": 1.5, "Al1–N15": 2.0, "C11–N15": 1.5, "N15–C16": 1.49, "Al1–N24": 1.84, "C20–N24": 1.45, "N24–C25": 1.45}, "bader_charge_e": 0.33, "bader_charges_e": {"Al1": 2.49, "C2": 0.26, "N6": -1.48, "C7": 0.27, "C11": 0.27, "N15": -1.48, "C16": 0.26, "C20": 0.35, "N24": -1.31, "C25": 0.35}, "work_function_eV": {"the_layer_alone": 6.42, "with_it": 5.08}, "moment_of_the_cell_μB": 0.17, "to_the_nearest_spectators_Å": ["Al1–F(l) 1.91", "Al1–F(l) 1.93", "H4–F(l) 2.10"], "structure_Å": "Al1 0.00 0.00 1.70; C2 -1.46 -2.41 1.96; H3 -2.32 -2.18 1.33; H4 -1.43 -3.50 2.12; H5 -1.60 -1.93 2.93; N6 -0.16 -1.96 1.36; C7 0.87 -2.61 2.24; H8 0.57 -2.46 3.29; H9 1.86 -2.19 2.09; H10 0.89 -3.70 2.06; C11 -0.96 2.57 2.22; H12 -1.05 3.65 2.04; H13 -0.62 2.44 3.26; H14 -1.94 2.10 2.11; N15 0.07 1.96 1.32; C16 1.34 2.55 1.82; H17 1.52 2.23 2.86; H18 1.27 3.65 1.83; H19 2.21 2.25 1.23; C20 -1.05 0.09 4.42; H21 -1.99 0.17 3.87; H22 -1.11 -0.80 5.07; H23 -0.99 0.97 5.11; N24 0.09 0.03 3.54; C25 1.34 -0.03 4.27; H26 1.39 -0.92 4.92; H27 2.21 -0.07 3.59; H28 1.47 0.86 4.93; Al(s) -0.04 2.10 -0.68; Al(s) -0.06 -2.17 -0.64; F(l) 1.77 -0.12 0.99; F(l) -1.80 0.11 0.99; F(l) -2.26 -4.84 0.74"}, "notes": ["Al(N(CH3)2)3* is bound differently on the clean face (Al to 4 Al and 1 Ru; N to 1 Al (×2)), so the two faces' values are of unlike states."], "run_times": ["a search for a fragment's layers with the learned potential PET-MAD (164 atoms): 4,022 s on 16 vCPUs (AMD EPYC).", "anneals by molecular dynamics, and relaxations with a learned potential, and not DFT (144 atoms): 42 s on one shared H100.", "relaxations with a learned potential, and not DFT, 2 runs (144 to 172 atoms): 1 to 2 s each on one shared H100.", "rev-vdW-DF2 relaxation of a slab in our DFT code, 8 runs (144 to 172 atoms): 86 to 499 s each on 16 vCPUs (AMD EPYC, Intel Xeon).", "rev-vdW-DF2 single point on a slab in our DFT code, with a search for lower electronic states, 4 runs (144 to 172 atoms): 62 to 1,862 s each on 16 vCPUs (AMD EPYC, Intel Xeon).", "a search for a fragment's poses with the learned potential PET-MAD (154 atoms): 1,726 s on 16 vCPUs (AMD EPYC).", "a search for a fragment's poses among spectators with the learned potential PET-MAD (172 atoms): 2,257 s on 16 vCPUs (AMD EPYC).", "r²SCAN+rVV10 single point on a slab in our DFT code, with a search for lower electronic states, 2 runs (144 to 172 atoms): 532 to 637 s each on 16 vCPUs (Intel Xeon).", "optB88-vdW single point on a slab in our DFT code, with a search for lower electronic states, 2 runs (144 to 172 atoms): 75 to 113 s each on 16 vCPUs (AMD EPYC).", "RPBE single point on a slab in our DFT code, with a search for lower electronic states, 2 runs (144 to 172 atoms): 61 to 93 s each on 16 vCPUs (AMD EPYC).", "rev-vdW-DF2 force constants of an adsorbate by finite differences in our DFT code, 5 runs (172 atoms): 902 to 3,916 s each on 16 vCPUs (AMD EPYC, Intel Xeon)."]}